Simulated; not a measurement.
{"formula": "Bi6ZnO7(PO4)2", "space_group": "C2", "property": "point defect", "of": {"defect": "F on O's site", "site": ["O", "4c", 0.0688, 0.911, 0.7099]}, "method": {"name": "r²SCAN supercell at one k-point, searched from several starting structures in PBEsol, corrected for its size, and set against HSE06's band edges", "program": "VASP 6.6.1, with our DFT code for the band edges and the permittivity, and pydefect 0.10.1 for the correction", "known_error": "Twenty donors' levels were 0.15 eV from measured ones on average, but the seven deeper than 0.1 eV were 0.4 off and the worst 1.4; formation energies were 0.5 eV off for Schottky and Frenkel pairs, nearly all in halides, and a like calculation of neutral oxygen vacancies was 0.8 eV off."}, "notes": ["Charges from +1 to −1 were calculated, in a supercell of 144 atoms whose images lie 11.2 Å apart. There, at one mean-value k-point, away from Γ, VASP relaxed 13 defect structures with PBEsol, and then, with r²SCAN, the best at each charge that the defect held. A relaxation stops, often at its first step in the second functional, once it is predicted to gain under 4 meV more in the first or 8 meV in the second, and that gain is counted. One that runs out of steps may have up to 50 meV left. The size correction (after Kumagai and Oba) uses a static permittivity of 20 to 38 by axis. Of three sites it is on the one that is lowest at a charge of +1, by 0.16 and 0.89 eV in PBEsol. Its other charges were started only there, and on another site its levels may differ. Of the 16 sites that O has, only three were calculated.", "Only the nearest neighbours are listed, so longer bonds may be left out. In such a compound of Bi, HSE06's gap may be too wide as well as too narrow, and the levels' depths err with it. The edges' error also passes into the formation energies of charged states, and of those with a shallow or localised carrier.", "The remaining notes are on the crystal's structure and ground state.", "With spin–orbit coupling a gap in r²SCAN is usually too narrow, so it needn't be nearer the real one than the gap without."], "caution": "The crystal's structure or ground state is in some doubt; see the notes after the results.", "values": {"host_band_gap_eV": 4.06, "stable_charges": [1, -1], "transition_levels": [{"charges": "+1/-1", "above_valence_band_eV": 3.66, "below_conduction_band_eV": 0.4}], "formation_energy_with_fermi_level_at_valence_band_top_eV": {"+1": -2.47, "-1": 4.86}, "formation_energy_with_fermi_level_in_mid_gap_eV": -0.44, "growth_for_these_energies": {"favours_the_defect": "most", "chemical_potentials_from_elements_at_0_K_eV": {"F": -3.58, "O": -2.25}, "in_equilibrium_with": ["elemental Bi", "solid ZnO from the Materials Project", "solid BiOF from the Materials Project", "solid BiPO₄ from the Materials Project"]}}, "structure": {"cell": {"a": 15.232, "b": 5.456, "c": 17.123, "beta": 104.6}, "sites": [["Bi", "4c", 0.0219, 0, 0.4039], ["Bi", "4c", 0.0278, 0.543, 0.7444], ["Bi", "4c", 0.0709, 1.0072, 0.924], ["Bi", "4c", 0.0958, 0.5032, 0.0881], ["Bi", "4c", 0.1429, 0.0201, 0.244], ["Bi", "4c", 0.2083, 0.4855, 0.3904], ["Zn", "4c", 0.1893, 0.9761, 0.77], ["P", "4c", 0.1389, 0.4371, 0.5754], ["P", "4c", 0.2163, 0.4667, 0.8979], ["O", "2a", 0, 0.26, 0], ["O", "2a", 0, 0.7502, 0], ["O", "4c", 0.0229, 0.7373, 0.1612], ["O", "4c", 0.0327, 0.2333, 0.1595], ["O", "4c", 0.0516, 0.3837, 0.6044], ["O", "4c", 0.0688, 0.911, 0.7099], ["O", "4c", 0.0924, 0.7201, 0.3375], ["O", "4c", 0.0944, 0.2102, 0.3365], ["O", "4c", 0.1409, 0.2719, 0.5026], ["O", "4c", 0.1438, 0.7087, 0.5553], ["O", "4c", 0.1754, 0.6945, 0.8462], ["O", "4c", 0.176, 0.4502, 0.9706], ["O", "4c", 0.1808, 0.2386, 0.8438], ["O", "4c", 0.1795, -0.0239, 0.0835], ["O", "4c", 0.2063, 0.4034, 0.2646], ["O", "4c", 0.2222, 0.3598, 0.6449]], "relaxed_in": "r²SCAN", "starting_structure": "a calculated one from the Materials Project"}, "ground_state": {"method": "r²SCAN", "program": "our DFT code", "energy_above_hull_meV_per_atom": 0, "magnetic_order": "none"}, "notes_on_the_results": {"notes": ["Aligned by the mean electrostatic potential, HSE06's valence-band top lies 0.60 eV below r²SCAN's, and its conduction-band bottom 0.22 eV above r²SCAN's, whose gap is 3.24 eV with the supercell's settings. These values leave out spin–orbit coupling, which narrows the ground state's gap by 0.39 eV. Unless it is said below, a deep level stays put while those edges move, so its depth changes by that edge's shift.", "The level (+1/−1) takes more than one electron at once (negative U), and there the charge 0 lies 0.38 eV higher by a hydrogen-like estimate.", "At a charge of +1, it has 1 Zn at 1.97 Å and 2 Bi at 2.32 to 2.65 Å, where O had 1 Zn at 1.90 Å and 2 Bi at 2.14 to 2.23 Å. At a charge of −1, it has 1 Zn at 2.02 Å and 2 Bi at 2.28 to 2.68 Å, where O had 1 Zn at 1.90 Å and 2 Bi at 2.14 to 2.23 Å (of which 1 Bi is now 3.05 Å away), and lies 1.4 Å off the site, and one O atom has moved 1.1 Å off its site.", "At a charge of −1 the extra electrons spread widely from each of the search's usual starting structures that settled in PBEsol, whose conduction band lies too low. So four distorted starting structures were relaxed again at a k-point where that band lies 0.22 eV higher. The lowest structure that kept those electrons localised was relaxed in r²SCAN at the usual k-point, and kept them there too.", "F₂ and O₂ are taken as no richer than at 1000 K and 1 bar, and all else is at 0 K. With the Fermi level less than 2.47 eV above the valence-band top its energy is below zero, so it would form until it had pushed the Fermi level back.", "The remaining notes are on the crystal's structure and ground state.", "The ground state's band edges weren't searched for again with spin–orbit coupling, so its gap with that may be too wide.", "Without spin–orbit coupling, a wide gap in r²SCAN of an oxide of Bi is typically within about 10% of the measured edge of absorption."]}, "run_times": {"this_property": ["Our DFT code, r²SCAN single point, 2 runs (48 atoms): 20 s (25 k-points) and 49 s (80 k-points) on 16 vCPUs (AMD EPYC).", "Our DFT code, HSE06 single point with band energies (48 atoms, 12 k-points, bands at 5 k-points): 7.1 min on 32 vCPUs (AMD EPYC).", "Our DFT code, r²SCAN single point with band energies (48 atoms, 36 k-points, bands at 4 k-points): 28 s on 16 vCPUs (AMD EPYC).", "Our DFT code, r²SCAN DFPT Γ-point phonons, permittivity and Born charges with their ground state (48 atoms, 25 k-points, further k-points of its own for the field's response): 9.5 min on 16 vCPUs (AMD EPYC).", "pydefect, finite-size charge corrections, 13 runs: 3 to 4 s each on 4 vCPUs (AMD EPYC), summing to 42 s.", "Its runs, timed or not, include those on the perfect crystal, and any on an element, but not those behind its hull of competing phases."]}}